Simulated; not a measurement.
{"formula": "As", "space_group": "R-3m", "property": "the elastic constants, and the bulk, shear and Young's moduli", "method": {"name": "small strains, starting from the crystal as relaxed in rev-vdW-DF2", "program": "VASP 6.6.1", "run_in": "rev-vdW-DF2", "as_run": ["VASP strained the relaxed crystal, in rev-vdW-DF2."], "by_quantity": ["bulk modulus: rev-vdW-DF2, Hill's mean"], "in_general": "The cell is strained slightly along each independent direction, its atoms are relaxed, and the elastic constants are read from the stresses, in the ground state's own method and magnetic order. The moduli are Hill's means for a dense polycrystal at 0 K. They say how a perfect crystal gives at first, and nothing of when it yields or breaks. Our DFT code, VASP or ABINIT gives the forces and stresses, and our own scripts fit the constants to them. Outside our DFT code they also relax the atoms, and they correct VASP's stress for its cutoff."}, "notes": ["VASP strained the relaxed crystal, in rev-vdW-DF2."], "caution": "Some of these results are doubtful; see the notes after them.", "structure": {"cell": {"a": 3.805, "c": 10.603}, "sites": [["As", "6c", 0, 0, 0.2274]], "relaxed_in": "rev-vdW-DF2", "starting_structure": "a measured one from the Crystallography Open Database"}, "values": {"bulk_modulus_in_GPa": 46, "shear_modulus_in_GPa": 31, "Young's_modulus_in_GPa": 76}, "notes_on_the_results": {"notes": ["Elastic constants in GPa (atoms relaxed under strains of about 2%, x along a and y in the plane of a and b): C₁₁ = 130, C₁₂ = 41.8, C₁₃ = 28.7, C₃₃ = 39.0, C₄₄ = 39.0, C₁₄ = −22.6.", "A polycrystal, by Hill's mean: bulk modulus 46.3 GPa, shear modulus 31.2 GPa, Young's modulus 76.4 GPa, Poisson's ratio 0.23. The crystal is so anisotropic that the mean is only a rough guide, since Reuss's and Voigt's bounds put the bulk modulus between 37.4 and 55.3 GPa and the shear modulus between 24.6 and 37.7 GPa."]}, "run_times": {"this_calculation": ["The learned potential PET-OMat, finite-difference Hessian to precondition DFT's relaxation, 4 runs (2 atoms): 8 to 9 s each on 4 vCPUs (AMD EPYC), summing to 33 s.", "VASP, rev-vdW-DF2 relaxation in a fixed cell for the elastic constants, 4 runs (2 atoms, 22×22×22 k-mesh, 3 steps): 6.3 to 13 min each on 16 vCPUs, summing to 38 min.", "Together these used 10 vCPU-hours."]}}